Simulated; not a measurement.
{"formula": "K2BaCaCl6", "space_group": "P2_1/c", "property": "Bader charges", "method": {"name": "r²SCAN+rVV10, with Bader's analysis of the density", "program": "our DFT code", "known_error": "In our tests on over 100 crystals, our DFT code's and VASP's mean charges of an element differed by 0.01 e in the median, and by about 0.3 e at most, in perchlorates, where our DFT code's match a calculation with all the electrons."}, "notes": ["A Bader charge is not an oxidation state: in a salt it's usually smaller, and in an alloy it also counts how the atoms share the space.", "Our own script averages the atoms' charges, and gives any maximum of the density on a bond between two like atoms of a non-metal or metalloid to those atoms.", "The remaining notes are on the crystal's structure and ground state.", "The gap of a halide in r²SCAN+rVV10 is typically 25 to 35% too narrow, by our tests."], "structure": {"cell": {"a": 7.336, "b": 7.903, "c": 12.882, "beta": 124}, "sites": [["K", "4e", 0.2828, 0.0821, 0.7517], ["Ba", "2a", 0, 0, 0], ["Ca", "2d", 0.5, 0, 0.5], ["Cl", "4e", 0.1301, 0.0554, 0.2664], ["Cl", "4e", 0.2674, 0.6799, 0.0671], ["Cl", "4e", 0.4037, 0.2064, 0.0727]], "relaxed_in": "r²SCAN+rVV10", "starting_structure": "a calculated one from the Alexandria database"}, "values": {"mean_charges_e": {"K": 0.87, "Ba": 1.6, "Ca": 1.6, "Cl": -0.82}, "mean_basin_volumes_Å3": {"K": 22.0, "Ba": 27.2, "Ca": 13.0, "Cl": 37.4}}, "ground_state": {"method": "r²SCAN+rVV10", "program": "our DFT code", "energy_above_hull_meV_per_atom": 53, "magnetic_order": "none"}, "run_times": {"this_property": ["Our DFT code, r²SCAN+rVV10 single point with Bader charges (20 atoms, 72 k-points): 20 s on 16 vCPUs (Intel Xeon)."]}}